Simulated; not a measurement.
{"material": "amorphous ZnSnO₃", "defect": "electrons trapped by the film itself, singly and as a closed-shell pair", "method": "These results are calculated by density functional theory, in the hybrid HSE06 unless a key names another functional. The film is modelled by 6 periodic cells, with no surface, which were chosen from 8 for a low energy and a wide gap. First the learned potential PET-MAD-S 1.6 quenched them from the melt at about 60 K/ps, with springs to keep hot anions from pairing. r²SCAN then aged each by keeping whichever of over 100 local disturbances lowered it, and r²SCAN+rVV10 relaxed it to zero stress. Plain r²SCAN then relaxed its atoms once more. Each site is one cell, with the deepest trap that was found in it at each charge. A pair can lie elsewhere than a single carrier, or switch several bonds, so U needn't be one trap's. Our plane-wave PAW DFT code relaxed each charge at fixed volume and spin, first in r²SCAN (500 eV) from distorted starts and from the neighbouring charges' structures, and then in HSE06 (450 eV) from the best of those, at the k-point (¼, ¼, ¼), with Γ too for the band edges. Spin–orbit coupling and zero-point motion are left out. Charged cells have Kumagai and Oba's correction, and vertical levels that of Gake et al., both in our own code, with the film's dielectric constants from perturbation theory in r²SCAN, at Γ in one to three of its cells.", "known_error": "In our tests, mostly on vacancies, H and main-group guests in oxides and nitrides, a site's thermodynamic level in HSE06 moved by 0.05 eV in VASP at the same structures (root mean square), by 0.2 in a cell four times as large, and by 0.2 with 60% more starts, which moved a mean of six sites by 0.1. Most hardly moved, and a few by 1 eV or more. Those starts moved HSE06's vertical levels by 0.4 eV, and formation energies in both HSE06 and r²SCAN by 0.2, apart from two sites in Si₃N₄. Where we compared them, HSE06's gaps of such cells lay from about 1.5 eV under measured ones (SiO₂ and AlN) to about 1 over (Nb₂O₅), so whether a level near an edge is in a real film's gap isn't settled.", "check_against_measurements": "In HSE06, eleven vertical levels in amorphous oxides were 0.9 eV from measured absorption, photoemission and detrapping energies (root mean square), which misses our bar of 0.6, though an absorption also has the attraction that these leave out. The error in a change was 1.2 eV, against 2.1 for predicting none. HSE06's thermodynamic levels in two silicate glasses failed against redox potentials in melts: under 80% of pairs were in order, and changes were worse than predicting none. A melt compensates each charge and these cells don't, and the errors follow the defect's charge, by about 1 eV for each unit.", "definitions": "A level is the Fermi level at which two relaxed charges are equal in energy, whatever barrier lies between them. A vertical level keeps the atoms of its first charge, and has no attraction between electron and hole. Each method's edges are its own highest filled and lowest empty levels of the same cell with nothing added. They can be tail states, and they and the film's own traps can lie on the miscoordinated atoms that a fast quench leaves. U is the level at which a charge gains an electron less that at which it loses one. A carrier counts as spread if under about half of it lies in a sphere of 15 atoms' volume. So small a cell can't hold a shallow, hydrogen-like state. A state with no unpaired electron is spin-restricted. Each method has its own state of each charge, which is the lowest that it found, except that one with a spread carrier has to be 0.7 eV lower to count. Charges that weren't tried can be lower, as the film itself can trap further carriers. A bond is any contact within 0.45 Å of the covalent radii's sum that no third atom bridges at over 80°. An atom's spin or share is that in its Voronoi cell.", "charges_tried": ["0", "−1", "−2"], "site": "1 of 6", "the_host_cells_atoms_by_number_of_bonds_in_r2scan": {"O": {"2": 1, "3": 37, "4": 25}, "Sn": {"4": 1, "5": 3, "6": 17}, "Zn": {"4": 13, "5": 8}}, "structure_before_relaxing_made_from_the_r2scan_host": {"lattice_angstrom": [[10.799, 0.252, 0.291], [0.252, 10.941, -0.074], [0.291, -0.074, 10.643]], "positions_angstrom": {"O1": [6.51, 0.92, 1.59], "O2": [8.51, 8.46, 8.79], "O3": [3.35, 7.03, 10.05], "O4": [1.83, 7.25, 5.17], "O5": [8.7, 5.5, 8.69], "O6": [9.95, 6.02, 1.6], "O7": [6.91, 10.3, 9.82], "O8": [4.83, 1.74, 10.33], "O9": [7.88, 2.51, 9.58], "O10": [3.38, 1.54, 7.78], "O11": [5.25, 3.6, 7.55], "O12": [9.6, 1.03, 5.96], "O13": [0.93, 9.76, 4.57], "O14": [3.6, 4.59, 0.73], "O15": [1.62, 7.01, 1.68], "O16": [9.94, 3.93, 10.55], "O17": [7.92, 3.6, 6.75], "O18": [5.85, 6.64, 6.92], "O19": [7.98, 9.49, 5.99], "O20": [0.37, 5.46, 3.86], "O21": [3.72, 10.07, 10.21], "O22": [7.04, 3.66, 1.33], "O23": [10.04, 3.41, 4.67], "O24": [1.67, 1.72, 10.28], "O25": [6.2, 4.75, 9.78], "O26": [8.6, 6.66, 6.14], "O27": [9.25, 11.02, 8.39], "O28": [8.6, 8.75, 1.28], "O29": [1.96, 3.29, 6.01], "O30": [10.8, 5.48, 7.01], "O31": [9.49, 2.58, 2.19], "O32": [4.8, 1.53, 5.27], "O33": [3.15, 5.47, 6.84], "O34": [3.21, 10.28, 5.42], "O35": [1.3, 3.38, 1.96], "O36": [5.71, 9.14, 1.21], "O37": [1.4, 10.39, 7.95], "O38": [10.59, 8.8, 6.87], "O39": [5.91, 4.59, 4.98], "O40": [3.18, 5.03, 4.1], "O41": [9.2, 10.91, 3.46], "O42": [5.79, 10.15, 3.89], "O43": [6.98, 7.64, 3.64], "O44": [5.98, 7.48, 9.57], "O45": [0.38, 8.91, 0.02], "O46": [1.98, 4.32, 9.0], "O47": [11.11, 6.68, 9.24], "O48": [5.64, 9.64, 7.41], "O49": [2.97, 8.11, 7.64], "O50": [1.06, 10.74, 1.96], "O51": [4.67, 7.82, 4.86], "O52": [1.94, 1.51, 4.16], "O53": [9.42, 0.45, 0.53], "O54": [4.78, 3.0, 2.86], "O55": [8.41, 5.19, 3.49], "O56": [4.76, 6.61, 2.02], "O57": [3.22, 8.94, 2.57], "O58": [7.09, 2.25, 4.18], "O59": [9.94, 8.42, 3.5], "O60": [6.85, 1.24, 7.35], "O61": [3.83, 0.55, 2.27], "O62": [10.58, 2.77, 7.88], "O63": [7.37, 6.58, 0.84], "Sn64": [2.48, 10.59, 3.38], "Sn65": [10.82, 4.52, 8.84], "Sn66": [9.68, 7.17, 7.73], "Sn67": [8.8, 1.93, 7.72], "Sn68": [8.12, 4.8, 10.51], "Sn69": [9.74, 9.96, 5.19], "Sn70": [7.51, 10.16, 7.87], "Sn71": [2.51, 0.41, 9.1], "Sn72": [6.2, 2.79, 5.97], "Sn73": [8.1, 1.92, 0.8], "Sn74": [10.1, 9.98, 1.9], "Sn75": [10.3, 4.42, 2.87], "Sn76": [1.59, 5.22, 5.44], "Sn77": [5.09, 10.94, 0.46], "Sn78": [5.5, 1.13, 3.38], "Sn79": [1.82, 8.97, 6.3], "Sn80": [7.45, 8.41, 10.55], "Sn81": [4.7, 6.2, 0.04], "Sn82": [5.17, 8.38, 2.98], "Sn83": [8.53, 7.08, 2.59], "Sn84": [4.56, 5.96, 5.49], "Zn85": [5.11, 9.93, 5.66], "Zn86": [2.45, 8.61, 0.64], "Zn87": [6.69, 4.13, 3.25], "Zn88": [0.41, 2.14, 5.58], "Zn89": [4.82, 8.05, 8.12], "Zn90": [9.0, 1.83, 4.1], "Zn91": [2.35, 6.45, 8.49], "Zn92": [0.93, 7.38, 3.45], "Zn93": [10.67, 10.22, 9.44], "Zn94": [3.22, 3.55, 7.62], "Zn95": [0.45, 1.55, 1.29], "Zn96": [11.11, 7.16, 0.51], "Zn97": [2.97, 1.35, 5.91], "Zn98": [5.0, 3.22, 0.96], "Zn99": [6.78, 5.19, 7.82], "Zn100": [5.9, 2.32, 8.89], "Zn101": [7.08, 7.7, 5.61], "Zn102": [2.95, 5.79, 2.3], "Zn103": [2.87, 3.06, 3.32], "Zn104": [9.0, 4.88, 5.54], "Zn105": [2.08, 3.57, 0.09]}}, "gap_in_hse06_ev": 2.4, "gap_in_r2scan_ev": 1.2, "levels": [{"charges": "0/−1", "above_valence_edge_in_hse06_ev": null, "below_conduction_edge_in_hse06_ev": null, "notes_on_hse06": ["Here there is no value, as a carrier is spread over the cell at charge −1."]}, {"charges": "−1/−2", "above_valence_edge_in_hse06_ev": null, "below_conduction_edge_in_hse06_ev": null, "notes_on_hse06": ["Here there is no value, as a carrier is spread over the cell at charge −1 and −2."]}, {"charges": "0/−2", "above_valence_edge_in_hse06_ev": null, "below_conduction_edge_in_hse06_ev": null, "notes_on_hse06": ["Here there is no value, as a carrier is spread over the cell at charge −2."]}], "states_in_hse06": [{"charge": "0", "unpaired_electrons": 0, "lowest_of_the_charges_tried_at_fermi_levels": "throughout the gap", "unpaired_electrons_tried_in_either_method": [0], "starts": {"HSE06": 1, "r²SCAN": 1}, "largest_force_ev_per_angstrom": 0.018}, {"charge": "−1", "unpaired_electrons": 1, "carriers": "some spread over the cell", "atoms_with_most_spin": [{"atom": "Sn73", "spin": 0.03, "bonds": "O at 1.99, O at 2.03, O at 2.05, O at 2.06, O at 2.11 Å"}], "unpaired_electrons_tried_in_either_method": [1], "starts": {"HSE06": 6, "r²SCAN": 9}, "largest_force_ev_per_angstrom": 0.007}, {"charge": "−2", "unpaired_electrons": 0, "carriers": "some spread over the cell", "unpaired_electrons_tried_in_either_method": [0], "starts": {"HSE06": 1, "r²SCAN": 24}, "largest_force_ev_per_angstrom": 0.01}]}